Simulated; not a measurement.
{"formula": "Ni3Mn2Sb(PO4)6", "space_group": "P1", "property": "band gap", "method": {"name": "HSE06, without phonons or spin–orbit coupling", "program": "dft", "known_error": "In our tests on 44 magnetic insulators of 3d metals, HSE06 missed the measured gap, mostly an edge of absorption, by 0.7 eV on average, and was usually too wide."}, "notes": ["The least direct gap is taken within one spin.", "HSE06 can hold up moments and open a false gap in a compound that is really a metal, as many with one d electron or a mixed valence are.", "HSE06 with spin–orbit coupling isn't set up here for magnets.", "Spin–orbit coupling, which is left out, may change this gap.", "Coordinates of k are in the reciprocal axes of the conventional cell.", "The remaining notes are on the crystal's structure and ground state.", "r²SCAN+U can choose the wrong magnetic order, or give one to a crystal that really has none.", "With a U, an order of the d orbitals can distort a crystal far more than it really does."], "caution": "The crystal's structure or ground state is in some doubt; see the notes after the results.", "structure": {"cell": {"a": 8.251, "b": 8.289, "c": 8.542, "alpha": 118.11, "beta": 92.82, "gamma": 117.42}, "sites": [["Ni", "1a", 0, 0, 0], ["Ni", "1a", 0.2253, 0.5854, 0.8131], ["Ni", "1a", 0.4975, 0.9984, 0.5017], ["Mn", "1a", 0.3628, 0.2947, 0.6633], ["Mn", "1a", 0.8613, 0.2776, 0.1473], ["Sb", "1a", 0.7232, 0.5871, 0.3121], ["P", "1a", 0.1234, 0.8245, 0.6306], ["P", "1a", 0.301, 0.5062, 0.1193], ["P", "1a", 0.4155, 0.0763, 0.1929], ["P", "1a", 0.6014, 0.7716, 0.6908], ["P", "1a", 0.8149, 0.5044, 0.9065], ["P", "1a", 0.9075, 0.0952, 0.4123], ["O", "1a", 0.0501, 0.9469, 0.7639], ["O", "1a", 0.1014, 0.3193, 0.0927], ["O", "1a", 0.1106, 0.2518, 0.5659], ["O", "1a", 0.193, 0.7154, 0.684], ["O", "1a", 0.2576, 0.1029, 0.142], ["O", "1a", 0.2736, 0.9936, 0.5932], ["O", "1a", 0.308, 0.4567, 0.9248], ["O", "1a", 0.3214, 0.7161, 0.2568], ["O", "1a", 0.4115, 0.8796, 0.0515], ["O", "1a", 0.4312, 0.1281, 0.3946], ["O", "1a", 0.4545, 0.5884, 0.713], ["O", "1a", 0.4646, 0.4893, 0.1958], ["O", "1a", 0.5084, 0.8418, 0.6043], ["O", "1a", 0.6094, 0.3243, 0.7505], ["O", "1a", 0.6263, 0.2737, 0.2242], ["O", "1a", 0.6852, 0.6529, 0.5515], ["O", "1a", 0.754, 0.1203, 0.483], ["O", "1a", 0.7564, 0.9674, 0.883], ["O", "1a", 0.7952, 0.4619, 0.076], ["O", "1a", 0.8456, 0.7215, 0.9746], ["O", "1a", 0.8635, 0.8619, 0.3351], ["O", "1a", 0.9203, 0.1315, 0.2496], ["O", "1a", 0.9636, 0.629, 0.4242], ["O", "1a", 0.9698, 0.4689, 0.8521]], "relaxed_in": "r²SCAN+U (U = 2.4 eV on Ni and 1.7 eV on Mn)", "starting_structure": "a calculated one from the Alexandria database"}, "values": {"band_gap_eV": 0.67, "gap_type": "indirect", "valence_top_at": "zone-boundary point k = (0.5, 0, −0.5)", "conduction_bottom_at": "zone-boundary point k = (0.5, −0.5, 0.5)", "least_direct_gap_eV": 0.76, "least_direct_gap_at": "zone-boundary point k = (0.5, −0.5, 0.5)", "band_gap_with_spin_orbit_eV": null, "sizes_of_the_largest_moments_within_atomic_spheres_μB": {"Mn": 3.54, "Ni": 1.72, "O": 0.11}}, "ground_state": {"method": "r²SCAN+U", "program": "dft", "energy_above_hull_meV_per_atom": 118, "band_gap_eV": 0.0, "band_gap_with_spin_orbit_eV": 0.0, "magnetic_order": "ferromagnetic", "kind_of_order_is_decided_in_this_method": false}, "notes_on_the_results": {"notes": ["Both edges belong to the majority spin.", "The structure was relaxed as a metal's, since r²SCAN+U leaves it no gap.", "The remaining notes are on the crystal's structure and ground state.", "The crystal's relaxation began in space group R3 with 36 atoms in the primitive cell, and didn't keep that symmetry.", "The magnetic order is undecided, since the lowest states are too close to rank with confidence.", "The crystal comes out as a metal with its U, which suits insulators: a U favours moments, and an order of charges or orbitals that would open a gap can be missed."]}, "run_times": {"this_property": ["HSE06 single point with band energies, 3 runs (36 atoms, 48 k-points, spin-polarised): from 4.3 min to 5.9 min (both of those: bands at 4 k-points) on 32 vCPUs (Intel Xeon), summing to 15 min.", "PBEsol+U single point, 2 runs (36 atoms, 8 k-points, spin-polarised): 16 to 20 s each on 4 vCPUs (Intel Xeon).", "PBEsol+U search for the lowest filling of the orbitals (36 atoms, 8 k-points, spin-polarised, light settings): 3.0 min on 4 vCPUs (Intel Xeon).", "Together these used 8.2 vCPU-hours."]}}